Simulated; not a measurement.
{"material": "amorphous SiO₂/largely crystalline HfO₂ with an oxide layer of 50% Lu and 50% Mo", "family": "dipole layers between amorphous silica and largely crystalline hafnia", "design": {"dopant": "Lu", "codopant": "Mo", "share": 50}, "added_cations_1e14_per_cm2": {"Lu": 3.63, "Mo": 3.63}, "method": "Learned potentials made this structure. NEP89 quenched the two films, and PET-MAD relaxed them, and then, with every mass set to 25 u, melted the middle of the stack at 5000 K, held it at 3200 K for 4.5 ps, cooled it to 1400 K in 9 ps and then to 100 K, and relaxed it. r²SCAN at 500 eV (PAW, Γ point, dipole correction) then relaxed it for up to 12 steps, towards 0.12 eV/Å. Atoms tagged 0 stayed where the potentials put them, and those tagged 2 moved as one body. The undoped stacks' and crystalline oxides' values were calculated beforehand in the DFT code, with the same PAW files. A threshold shift is the vacuum step of a blank, which is the same stack with a layer of HfO₂, less this stack's.", "check_against_measurements": "This method missed its check: for six elements, differences between mean shifts were 0.32 V off, where 0.25 was allowed and predicting no change gives 0.44. That supports a large change's direction, and not its size. The other quantities are unchecked. No measured shift was compared for Lu. No measured shift was compared for Mo.", "limits": "There is no silicon channel, gate metal or fixed charge, and the layer was put at the interface by hand. The potentials have no explicit long-range electrostatics. PET-MAD's energies favour large dipoles more than r²SCAN's do, so it probably exaggerates differences between layers. The slab's free faces can set its gap. The melt's height is fixed by an assumed volume for each oxide, which the added thickness mostly repeats.", "note": "This is one small glass. Its step scatters from glass to glass by 0.6 to 1.2 V, depending on the layer, so only the mean of many is a prediction. A state's shares are as the DFT code divides it among the atoms, and another division would give other shares.", "zero_of_the_shifts": "The blank only adds HfO₂ to HfO₂, which should shift nothing, yet its vacuum step lies 0.26 ± 0.05 V from that of the stack with no layer, for an unknown cause. So the zero of these shifts is unsure by about that much, and those from the blank were mostly more negative than the measured ones. This layer's mean shift is negative from the blank and positive from the stack with no layer, so the calculation doesn't show which way it moves a threshold.", "threshold_shift_of_all_cells_V": {"mean": -0.122, "standard_error": 0.081, "cells": 127, "mean_from_the_stack_with_no_layer": 0.147}, "r2SCAN": {"vacuum_step_hafnia_less_silica_eV": -2.308, "slab_gap_eV": 1.701, "highest_filled_state_shares": {"O": 0.95, "Si": 0.03, "Hf": 0.0, "Lu": 0.02, "Mo": 0.0}, "lowest_empty_state_shares": {"O": 0.37, "Si": 0.01, "Hf": 0.03, "Lu": 0.01, "Mo": 0.58}, "threshold_shift_V": 1.535, "largest_force_left_eV_per_angstrom": 0.099, "dopants": {"Lu": {"effective_coordination_number": 4.9, "oxygen_bond_angstrom": 2.2, "share_of_its_oxygens_on_Si": 0.62, "share_of_its_oxygens_on_Hf": 0.12}, "Mo": {"effective_coordination_number": 4.14, "oxygen_bond_angstrom": 1.806, "share_of_its_oxygens_on_Si": 0.22, "share_of_its_oxygens_on_Hf": 0.39}}, "Si_O_Si_bridges": 42, "oxygens_on_one_Si": 12, "O_O_bonds": 0}, "structure_from_the_learned_potentials": {"cell_angstrom": [10.5, 10.5, 30.0], "elements": "O O O O O O Si O O O O Si O Si O O O O O O Si Si O O O Si O O Si Si O O Si O O O Si Si O O O Si O Si O Si O O O O O Si Si Si O O Si Si O Si O Si O Si O O O Si O O O Si O O O Hf O O O Hf Hf Hf O O O Hf Hf O O O O O O O O O O O Hf O O Hf O Hf O Hf O O Hf Hf O O Hf O O Hf Hf Hf O O O O O Hf Hf Hf O O O O O O Hf O O O Hf Hf O O Hf Hf O O Lu Mo O Lu O O O O O O O O Mo Mo Mo O O O O Lu O O O O Lu O", "tags": "10001101011011010100010001101011110100110100101110011000110110110010001012112222121121221212222111111221211221212112211222212111121221121112221211111111111111111111111111", "positions_angstrom": [[9.331, 1.35, 11.9], [0.661, 9.747, 8.161], [6.392, 0.08, 5.896], [7.056, 6.276, 7.785], [1.715, 10.348, 13.42], [6.594, 4.175, 9.507], [3.548, 4.322, 8.407], [4.743, 7.198, 16.789], [1.014, 5.761, 5.538], [2.052, 8.018, 9.212], [3.755, 0.844, 11.935], [2.032, 4.522, 5.836], [4.021, 6.418, 12.28], [6.388, 8.974, 9.824], [0.21, 8.219, 6.042], [8.721, 2.144, 9.471], [8.786, 9.761, 6.885], [3.735, 5.261, 9.727], [6.623, 9.384, 8.31], [3.448, 2.837, 9.055], [7.683, 5.137, 8.716], [3.164, 7.624, 13.019], [4.848, 4.446, 7.438], [6.923, 8.059, 5.96], [3.56, 4.6, 5.185], [0.775, 6.988, 9.33], [5.201, 4.294, 11.705], [0.083, 6.417, 7.949], [1.833, 9.659, 9.281], [8.781, 2.547, 7.91], [8.989, 9.303, 14.073], [2.395, 4.423, 11.905], [5.305, 0.544, 11.552], [7.968, 8.89, 10.341], [0.452, 0.403, 5.782], [1.494, 10.166, 10.784], [10.4, 6.648, 6.339], [6.131, 1.59, 6.463], [0.092, 3.415, 10.885], [8.157, 7.044, 12.06], [1.228, 3.154, 5.388], [9.187, 2.609, 10.978], [7.602, 1.926, 7.022], [0.953, 1.858, 6.349], [1.153, 5.668, 10.138], [5.069, 4.354, 5.831], [8.483, 6.037, 9.784], [5.802, 7.66, 10.514], [6.097, 1.944, 11.292], [2.431, 1.623, 6.958], [10.278, 2.245, 7.403], [2.522, 10.255, 12.059], [6.46, 0.654, 15.958], [3.51, 1.493, 8.15], [5.62, 2.829, 5.511], [5.017, 1.381, 7.616], [8.688, 7.444, 10.575], [6.444, 3.511, 10.996], [8.871, 6.285, 5.852], [3.804, 5.064, 11.35], [10.236, 7.79, 10.294], [7.275, 6.494, 6.194], [9.168, 4.74, 19.181], [0.848, 4.736, 11.415], [2.263, 4.556, 7.448], [8.531, 4.134, 7.778], [5.446, 10.242, 10.183], [10.399, 9.663, 6.715], [6.222, 5.468, 5.439], [3.064, 0.186, 8.959], [2.471, 6.884, 18.95], [7.186, 9.444, 6.775], [5.112, 1.509, 16.229], [4.014, 10.23, 24.803], [3.817, 9.107, 20.726], [9.428, 7.8, 20.672], [9.25, 2.583, 22.802], [7.51, 7.79, 24.758], [7.516, 10.233, 24.806], [5.761, 3.831, 24.386], [5.805, 2.825, 20.772], [7.512, 1.172, 23.28], [2.814, 1.691, 18.925], [7.38, 3.952, 20.774], [4.011, 2.537, 24.753], [1.18, 7.953, 17.531], [4.016, 6.417, 23.28], [9.263, 0.053, 22.992], [7.554, 7.135, 21.1], [4.01, 4.98, 24.811], [6.047, 9.629, 19.711], [2.256, 2.577, 22.8], [0.516, 4.977, 24.815], [9.258, 7.831, 22.8], [5.765, 0.054, 22.988], [8.443, 4.455, 14.279], [5.637, 6.641, 19.16], [2.44, 8.576, 16.003], [4.174, 0.099, 19.495], [2.181, 2.624, 16.227], [1.717, 9.394, 18.924], [5.765, 9.082, 24.378], [5.759, 2.58, 22.797], [2.311, 2.738, 20.718], [7.511, 4.982, 24.815], [9.287, 3.278, 20.677], [4.297, 8.035, 14.185], [0.506, 2.535, 24.756], [9.26, 3.832, 24.39], [5.674, 7.864, 20.677], [5.764, 5.301, 22.996], [0.444, 9.164, 21.023], [7.513, 6.42, 23.285], [7.252, 6.921, 14.263], [6.042, 9.512, 15.609], [2.267, 9.079, 24.378], [0.517, 6.414, 23.283], [7.476, 0.508, 19.24], [0.771, 1.314, 21.088], [2.272, 7.826, 22.793], [7.505, 2.539, 24.758], [4.02, 7.788, 24.751], [9.264, 5.305, 23.003], [2.119, 7.962, 20.687], [4.013, 1.168, 23.278], [3.863, 2.493, 17.346], [0.524, 6.644, 21.205], [7.234, 1.32, 21.14], [8.907, 9.592, 19.595], [0.521, 7.785, 24.75], [5.577, 1.706, 19.011], [2.264, 5.299, 22.993], [9.264, 9.084, 24.383], [4.198, 9.785, 17.556], [9.814, 6.849, 14.766], [0.514, 10.226, 24.809], [4.017, 5.626, 19.187], [0.181, 0.143, 19.598], [4.041, 1.364, 21.177], [2.261, 0.051, 22.989], [0.512, 1.167, 23.283], [2.262, 3.831, 24.386], [7.409, 0.359, 17.254], [5.766, 7.83, 22.793], [6.047, 7.812, 12.618], [9.698, 5.565, 17.71], [4.013, 3.941, 20.414], [8.211, 8.264, 15.71], [10.313, 5.432, 12.471], [1.697, 7.364, 13.488], [0.349, 0.984, 17.626], [10.061, 7.19, 18.774], [0.808, 5.978, 16.972], [6.161, 10.069, 12.588], [3.375, 8.837, 11.963], [9.961, 3.742, 16.859], [0.406, 2.257, 16.405], [4.314, 8.658, 16.104], [8.841, 5.946, 13.615], [7.978, 3.62, 11.555], [9.177, 1.744, 19.433], [7.272, 1.335, 14.8], [10.243, 8.782, 16.491], [0.589, 8.911, 14.411], [8.325, 6.284, 16.935], [3.95, 6.626, 21.146], [0.744, 3.85, 20.502], [10.303, 1.586, 14.977], [8.093, 0.424, 13.188], [4.194, 4.339, 17.664]]}, "structure_after_r2SCAN": {"cell_angstrom": [10.5, 10.5, 30.0], "elements": "O O O O O O Si O O O O Si O Si O O O O O O Si Si O O O Si O O Si Si O O Si O O O Si Si O O O Si O Si O Si O O O O O Si Si Si O O Si Si O Si O Si O Si O O O Si O O O Si O O O Hf O O O Hf Hf Hf O O O Hf Hf O O O O O O O O O O O Hf O O Hf O Hf O Hf O O Hf Hf O O Hf O O Hf Hf Hf O O O O O Hf Hf Hf O O O O O O Hf O O O Hf Hf O O Hf Hf O O Lu Mo O Lu O O O O O O O O Mo Mo Mo O O O O Lu O O O O Lu O", "tags": "10001101011011010100010001101011110100110100101110011000110110110010001012112222121121221212222111111221211221212112211222212111121221121112221211111111111111111111111111", "positions_angstrom": [[9.279, 1.312, 11.954], [0.661, 9.747, 8.161], [6.392, 0.08, 5.896], [7.056, 6.276, 7.785], [1.764, 10.179, 13.488], [6.611, 4.151, 9.508], [3.548, 4.322, 8.407], [4.836, 6.893, 16.865], [1.014, 5.761, 5.538], [2.075, 7.992, 9.182], [3.826, 0.732, 12.033], [2.032, 4.522, 5.836], [4.08, 6.349, 12.331], [6.461, 8.958, 9.833], [0.21, 8.219, 6.042], [8.738, 2.122, 9.475], [8.786, 9.761, 6.885], [3.776, 5.263, 9.728], [6.623, 9.384, 8.31], [3.448, 2.837, 9.055], [7.683, 5.137, 8.716], [3.22, 7.522, 13.101], [4.848, 4.446, 7.438], [6.923, 8.059, 5.96], [3.56, 4.6, 5.185], [0.811, 6.949, 9.319], [5.252, 4.271, 11.706], [0.083, 6.417, 7.949], [1.849, 9.635, 9.277], [8.781, 2.547, 7.91], [9.048, 9.142, 14.259], [2.449, 4.376, 11.875], [5.394, 0.504, 11.642], [8.047, 8.854, 10.297], [0.452, 0.403, 5.782], [1.58, 10.074, 10.827], [10.4, 6.648, 6.339], [6.131, 1.59, 6.463], [0.14, 3.317, 10.908], [8.253, 7.043, 12.092], [1.228, 3.154, 5.388], [9.201, 2.553, 10.99], [7.602, 1.926, 7.022], [0.953, 1.858, 6.349], [1.176, 5.592, 10.085], [5.069, 4.354, 5.831], [8.498, 6.012, 9.792], [5.884, 7.646, 10.552], [6.121, 1.93, 11.351], [2.431, 1.623, 6.958], [10.278, 2.245, 7.403], [2.587, 10.142, 12.121], [6.464, 0.361, 16.195], [3.51, 1.493, 8.15], [5.62, 2.829, 5.511], [5.017, 1.381, 7.616], [8.742, 7.41, 10.58], [6.488, 3.48, 10.995], [8.871, 6.285, 5.852], [3.861, 5.032, 11.345], [10.297, 7.733, 10.319], [7.275, 6.494, 6.194], [9.048, 4.251, 19.322], [0.908, 4.656, 11.365], [2.263, 4.556, 7.448], [8.531, 4.134, 7.778], [5.535, 10.212, 10.268], [10.399, 9.663, 6.715], [6.222, 5.468, 5.439], [3.064, 0.186, 8.959], [2.356, 6.407, 19.186], [7.186, 9.444, 6.775], [5.085, 1.173, 16.428], [3.875, 9.743, 25.056], [3.688, 8.607, 20.986], [9.295, 7.308, 20.892], [9.112, 2.096, 23.055], [7.372, 7.303, 25.011], [7.378, 9.746, 25.059], [5.623, 3.344, 24.639], [5.661, 2.335, 21.026], [7.374, 0.686, 23.534], [2.687, 1.215, 19.183], [7.236, 3.475, 21.014], [3.873, 2.05, 25.006], [1.156, 7.536, 17.688], [3.878, 5.93, 23.533], [9.125, -0.434, 23.245], [7.418, 6.652, 21.347], [3.872, 4.493, 25.064], [5.908, 9.13, 19.952], [2.118, 2.09, 23.054], [0.378, 4.49, 25.069], [9.12, 7.344, 23.053], [5.627, -0.433, 23.242], [8.55, 4.315, 14.213], [5.464, 6.179, 19.385], [2.439, 8.198, 16.207], [4.013, -0.406, 19.733], [2.107, 2.092, 16.486], [1.655, 8.938, 19.163], [5.627, 8.595, 24.631], [5.62, 2.094, 23.051], [2.182, 2.236, 20.967], [7.373, 4.495, 25.068], [9.15, 2.842, 20.882], [4.316, 7.909, 14.317], [0.368, 2.048, 25.009], [9.122, 3.345, 24.643], [5.538, 7.378, 20.918], [5.626, 4.814, 23.249], [0.314, 8.661, 21.237], [7.375, 5.933, 23.539], [7.309, 6.747, 14.265], [6.067, 9.235, 15.813], [2.128, 8.592, 24.632], [0.378, 5.927, 23.536], [7.335, 0.02, 19.513], [0.686, 0.786, 21.335], [2.134, 7.339, 23.047], [7.367, 2.052, 25.012], [3.882, 7.301, 25.004], [9.126, 4.818, 23.256], [1.984, 7.472, 20.922], [3.874, 0.681, 23.531], [3.797, 1.998, 17.619], [0.383, 6.153, 21.45], [7.069, 0.822, 21.403], [8.771, 9.103, 19.849], [0.383, 7.298, 25.003], [5.421, 1.225, 19.269], [2.126, 4.812, 23.246], [9.126, 8.597, 24.636], [4.147, 9.447, 17.741], [9.887, 6.674, 14.801], [0.376, 9.739, 25.062], [3.866, 5.136, 19.479], [0.058, -0.34, 19.833], [3.906, 0.862, 21.438], [2.123, -0.436, 23.243], [0.374, 0.68, 23.536], [2.124, 3.344, 24.639], [7.335, 0.053, 17.541], [5.627, 7.343, 23.047], [6.129, 7.768, 12.643], [9.635, 5.162, 17.894], [3.881, 3.451, 20.719], [8.24, 7.953, 15.783], [10.397, 5.379, 12.435], [1.758, 7.259, 13.583], [0.227, 0.563, 17.891], [9.993, 6.739, 18.988], [0.732, 5.576, 17.14], [6.279, 10.056, 12.695], [3.453, 8.733, 12.053], [9.947, 3.307, 17.04], [0.328, 1.789, 16.621], [4.336, 8.356, 16.245], [8.941, 5.821, 13.581], [8.025, 3.614, 11.541], [9.05, 1.248, 19.745], [7.324, 1.086, 15.102], [10.238, 8.42, 16.711], [0.66, 8.763, 14.588], [8.331, 5.889, 17.026], [3.815, 6.129, 21.408], [0.617, 3.36, 20.762], [10.267, 1.078, 15.173], [8.237, 0.353, 13.422], [4.007, 3.853, 17.966]]}, "run_times": ["melt and quench of 2 cells with the learned potential PET-MAD, 64 runs (170 atoms): 2,502 to 6,261 s each on 4 vCPUs (AMD EPYC, Intel Xeon).", "r²SCAN relaxation, 128 runs (170 atoms): 121 to 1,230 s each on 16 vCPUs (AMD EPYC, Intel Xeon).", "HSE06 single point, 4 runs (170 atoms): 420 to 879 s each on 16 vCPUs (AMD EPYC)."]}